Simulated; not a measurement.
{"formula": "YAsOSe2", "space_group": "P4/nmm", "property": "spin–orbit splittings at the band edges", "method": {"name": "r²SCAN with spin–orbit coupling", "program": "dft", "known_error": "In our tests on 11 semiconductors with no atom heavier than tellurium, r²SCAN's split-off energies were typically 5% under the measured ones (in Carrier and Wei, arXiv:cond-mat/0403409), while its gaps are usually too narrow, and its spin splittings have had only one test against measurement (Sakano et al., arXiv:1205.3005)."}, "notes": ["The bands, and so the gap, were made self-consistent with spin–orbit coupling, with no atom moved.", "The crystal has an inversion, which with time reversal keeps every level twofold, so no band's spins are split.", "Coordinates of k are in the reciprocal axes of the conventional cell."], "caution": "The crystal's structure or ground state is in some doubt; see the notes after the results.", "values": {"r²SCAN_gap_without_the_coupling_eV": 0.15, "r²SCAN_gap_with_the_coupling_eV": 0.13, "valence_top_at": "near k = (0.48, 0, 0)", "conduction_bottom_at": "near k = (0.48, 0, 0.5)", "valence_spin_splitting_meV": 0, "valence_spin_splitting_coefficient_α_eV_Å": 0, "conduction_spin_splitting_meV": 0, "conduction_spin_splitting_coefficient_α_eV_Å": 0}, "structure": {"origin_choice": 2, "cell": {"a": 3.821, "c": 13.956}, "sites": [["Y", "2c", 0.25, 0.25, 0.0819], ["As", "2c", 0.25, 0.25, 0.6376], ["O", "2a", 0.75, 0.25, 0], ["Se", "2c", 0.25, 0.25, 0.3936], ["Se", "2c", 0.25, 0.25, 0.8069]], "relaxed_in": "r²SCAN+rVV10", "starting_structure": "a guess, made by putting other elements into a structure that a learned potential had relaxed, and scaling its cell"}, "ground_state": {"method": "r²SCAN+rVV10", "program": "dft", "energy_above_hull_meV_per_atom": 40, "magnetic_order": "none"}, "notes_on_the_results": {"notes": ["Without the coupling, neither edge is a threefold level that lies clear of the other bands, so no split-off energy is given.", "The remaining notes are on the crystal's structure and ground state.", "In r²SCAN+rVV10, a gap as narrow as this crystal's is often half the real one, or less."]}, "run_times": {"this_property": ["r²SCAN single point, 2 runs (10 atoms): 10 s (50 k-points) and 14 s (196 k-points) on 4 vCPUs (AMD EPYC).", "r²SCAN single point with band energies, 6 runs (10 atoms, 128 k-points): from 13 s (bands at 25 k-points) to 23 s (bands at 87 k-points) on 4 vCPUs (AMD EPYC), summing to 98 s.", "r²SCAN+SOC single point with band energies (10 atoms, 72 k-points, with a search for the band edges over many further k-points): 34 s on 16 vCPUs (AMD EPYC).", "Together these used 17 vCPU-minutes."]}}